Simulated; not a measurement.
{"formula": "Sr2FeN2", "space_group": "C2/m", "property": "band gap", "method": {"name": "HSE06, without phonons or spin–orbit coupling", "program": "dft", "known_error": "In our tests on 44 magnetic insulators of 3d metals, HSE06 missed the measured gap, mostly an edge of absorption, by 0.7 eV on average, and was usually too wide."}, "notes": ["Whether the gap is direct is judged in the zone of the magnetic cell, which is twice as large as the crystal's primitive cell and folds its bands.", "HSE06 can open a false gap in a magnetic chalcogenide, pnictide or intermetallic compound of V, Cr, Fe, Co or Ni that is really a metal, or make a real gap far too wide: in one of our tests three times the measured one.", "The remaining notes are on the crystal's structure and ground state.", "r²SCAN can choose the wrong magnetic order, or give one to a crystal that really has none.", "r²SCAN puts the magnetic metals Cr, Fe and Co too low in energy beside many of their compounds, so this crystal's energy above the hull may be too high."], "values": {"band_gap_eV": 1.44, "gap_type": "indirect", "least_direct_gap_eV": 1.7}, "structure": {"cell": {"a": 11.422, "b": 5.312, "c": 7.218, "beta": 123.26}, "sites": [["Sr", "4i", 0.0478, 0, 0.279], ["Sr", "4i", 0.3189, 0, 0.9066], ["Fe", "4i", 0.3738, 0, 0.3742], ["N", "4i", 0.1924, 0, 0.1182], ["N", "4i", 0.4808, 0, 0.6853]], "relaxed_in": "r²SCAN", "starting_structure": "a calculated one from the Alexandria database"}, "ground_state": {"method": "r²SCAN", "program": "dft", "energy_above_hull_meV_per_atom": 14, "band_gap_eV": 0.73, "magnetic_order": "antiferromagnetic"}, "run_times": {"this_property": ["HSE06 single point with band energies (20 atoms, 24 k-points, bands at 6 k-points, spin-polarised): 56 s on 16 vCPUs (AMD EPYC)."]}}